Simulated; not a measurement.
{"formula": "Ba2Pd4In3Sb", "space_group": "P-4m2", "property": "orbital make-up of the electronic states", "method": {"name": "r²SCAN, with Löwdin's projections of the states", "program": "our DFT code", "known_error": "In our tests on 61 crystals, our DFT code and VASP agreed within 0.05 eV on a centre and 1 point on a share nine times in ten, but another choice of orbitals often changes a share by 10 to 60% of itself, and typically moves a centre by 0.1 eV, or by 0.3 for an early metal's d and 0.7 for a metal's p."}, "notes": ["Our DFT code projects the states on free atoms' orbitals, made orthogonal by Löwdin's method, and our own script averages over energy, so counts and shares are approximate.", "A shell's centre is the mean energy of the middle 80% of its filled states, over all its element's atoms, and its marks are the means around their 10% and 90% points. Its count includes its share of the bonds, so a formally empty shell has one too.", "Energies are from the Fermi level, and states are counted down to −12 eV, or −17 for Ba 5p, In 5s, In 5p, Sb 5s and Sb 5p. A shell may have gaps between its marks, so its centre is a mean and needn't be a level. Weight in a distant band can pull a mark far out, and the centre too.", "Densities of states are of both spins, and are converged to about 5%, except beside narrow peaks and in dips. Those at the Fermi level are averaged over about 0.1 eV, so beside a steep edge they take in its tail.", "The rest of the states lies in shells that aren't named, such as most elements' outer s, or in no orbital, as between the atoms. Most metals' empty p shells aren't projected on, so their neighbours' counts and shares take in part of that weight.", "The empty d shell of Ba is projected on for the shares, and not for the counts.", "The d shell of Ba is wide enough to take in part of the neighbours' states, so its weight at the Fermi level can be too high.", "These states are calculated without spin–orbit coupling, which would split Ba 5p, In 5p and Sb 5p."], "values": {"filled_shells": {"Ba 5p": {"electrons_per_atom": 6.0, "centre_eV": -13.62, "lower_mark_eV": -13.7, "upper_mark_eV": -13.0}, "Pd 4d": {"electrons_per_atom": 9.4, "centre_eV": -2.95, "lower_mark_eV": -4.1, "upper_mark_eV": -2.0}, "In 5s": {"electrons_per_atom": 1.4, "centre_eV": -5.49, "lower_mark_eV": -6.8, "upper_mark_eV": -1.3}, "In 5p": {"electrons_per_atom": 2.1, "centre_eV": -2.36, "lower_mark_eV": -6.5, "upper_mark_eV": -0.3}, "Sb 5s": {"electrons_per_atom": 1.6, "centre_eV": -9.51, "lower_mark_eV": -10.3, "upper_mark_eV": -3.7}, "Sb 5p": {"electrons_per_atom": 3.6, "centre_eV": -2.99, "lower_mark_eV": -5.6, "upper_mark_eV": -0.6}}, "states_at_the_fermi_level_per_eV_per_atom": 0.42, "mean_states_per_eV_per_atom_in_ranges_from_the_fermi_level": {"−1.5 to 0 eV": 0.47, "−0.3 to 0 eV": 0.44, "0 to 0.3 eV": 0.46, "0 to 1.5 eV": 0.49}, "shares_at_the_fermi_level_percent": {"In 5p": 39, "Ba 5d": 19, "Pd 4d": 18, "Sb 5p": 9, "In 5s": 6, "Sb 5s": 1, "the rest": 8}, "states_at_the_fermi_level_per_eV_per_atom_of_its_element": {"Ba 5d": 0.41, "Pd 4d": 0.19, "In 5s": 0.087, "In 5p": 0.54, "Sb 5s": 0.041, "Sb 5p": 0.39}}, "structure": {"cell": {"a": 4.838, "c": 10.556}, "sites": [["Ba", "2g", 0, 0.5, 0.2422], ["Pd", "1a", 0, 0, 0], ["Pd", "1b", 0.5, 0.5, 0], ["Pd", "2g", 0, 0.5, 0.6226], ["In", "1c", 0.5, 0.5, 0.5], ["In", "2g", 0, 0.5, 0.8829], ["Sb", "1d", 0, 0, 0.5]], "relaxed_in": "r²SCAN", "starting_structure": "a calculated one from the Alexandria database"}, "ground_state": {"method": "r²SCAN", "program": "our DFT code", "energy_above_hull_meV_per_atom": 79, "magnetic_order": "none"}, "notes_on_the_results": {"notes": ["Within 1.5 eV of the Fermi level the density of states, per eV and atom and averaged over about 0.1 eV, is highest (0.75) at −0.85 eV. Within 1.5 eV of the Fermi level it is lowest (0.28) at −1.15 eV."]}, "run_times": {"this_property": ["Our DFT code, r²SCAN single point with density of states, 2 runs (10 atoms, 256 k-points, 1,372-point k-mesh for the density of states): 40 to 42 s each on 16 vCPUs (AMD EPYC).", "Of these, the runs added for the analysis of the shells (methods run: r²SCAN) used 11 vCPU-minutes.", "Of these, the runs added for the analysis of the Fermi level (methods run: r²SCAN) used 11 vCPU-minutes.", "A calculation may also rest on runs that weren't added for it."]}}